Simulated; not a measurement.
{"formula": "La4NiRu2", "space_group": "Fdd2", "property": "orbital make-up of the electronic states", "method": {"name": "r²SCAN, with Löwdin's projections of the states", "program": "our DFT code", "known_error": "In our tests on 61 crystals, our DFT code and VASP agreed within 0.05 eV on a centre and 1 point on a share nine times in ten, but another choice of orbitals often changes a share by 10 to 60% of itself, and typically moves a centre by 0.1 eV, or by 0.3 for an early metal's d and 0.7 for a metal's p."}, "notes": ["Our DFT code projects the states on free atoms' orbitals, made orthogonal by Löwdin's method, and our own script averages over energy, so counts and shares are approximate.", "A shell's centre is the mean energy of the middle 80% of its filled states, over all its element's atoms, and its marks are the means around their 10% and 90% points. Its count includes its share of the bonds, so a formally empty shell has one too.", "Energies are from the Fermi level, and states are counted down to −12 eV, or −17 for La 5d. A shell may have gaps between its marks, so its centre is a mean and needn't be a level. Weight in a distant band can pull a mark far out, and the centre too.", "Densities of states are of both spins, and are converged to about 5%, except beside narrow peaks and in dips. Those at the Fermi level are averaged over about 0.1 eV, so beside a steep edge they take in its tail.", "The rest of the states lies in shells that aren't named, such as most elements' outer s, or in no orbital, as between the atoms. Most metals' empty p shells aren't projected on, so their neighbours' counts and shares take in part of that weight.", "The d shell of La is wide enough to take in part of the neighbours' states, so its weight in the filled states and at the Fermi level can be too high.", "The f shell of La is empty in the free atom, so its count is mixed in from other states, and its weight in the filled states and at the Fermi level depends much on the projection."], "structure": {"cell": {"a": 12.716, "b": 12.777, "c": 8.812}, "sites": [["La", "16b", 0.0618, 0.1309, 0], ["La", "16b", 0.1205, 0.4209, 0.8463], ["Ni", "8a", 0, 0, 0.7091], ["Ru", "16b", 0.04, 0.1886, 0.2778]], "relaxed_in": "r²SCAN", "starting_structure": "a calculated one from the Alexandria database"}, "values": {"filled_shells": {"La 5d": {"electrons_per_atom": 2.2, "centre_eV": -1.93, "lower_mark_eV": -2.9, "upper_mark_eV": -0.4}, "La 4f": {"electrons_per_atom": 0.2, "centre_eV": -1.5, "lower_mark_eV": -2.4, "upper_mark_eV": -0.5}, "Ni 3d": {"electrons_per_atom": 8.9, "centre_eV": -1.49, "lower_mark_eV": -2.1, "upper_mark_eV": -1.1}, "Ru 4d": {"electrons_per_atom": 7.4, "centre_eV": -1.81, "lower_mark_eV": -2.7, "upper_mark_eV": -1.0}}, "states_at_the_fermi_level_per_eV_per_atom": 0.67, "mean_states_per_eV_per_atom_in_ranges_from_the_fermi_level": {"−1.5 to 0 eV": 1.45, "−0.3 to 0 eV": 0.79, "0 to 0.3 eV": 0.62, "0 to 1.5 eV": 0.82}, "shares_at_the_fermi_level_percent": {"La 5d": 51, "Ru 4d": 17, "La 4f": 5, "Ni 3d": 5, "the rest": 22}, "states_at_the_fermi_level_per_eV_per_atom_of_its_element": {"La 5d": 0.6, "La 4f": 0.058, "Ni 3d": 0.23, "Ru 4d": 0.41}}, "ground_state": {"method": "r²SCAN", "program": "our DFT code", "energy_above_hull_meV_per_atom": 84, "magnetic_order": "none"}, "notes_on_the_results": {"notes": ["Within 1.5 eV of the Fermi level the density of states, per eV and atom and averaged over about 0.1 eV, is highest (3.55) at −1.40 eV. It stays above half of that from −2.53 to −1.02 eV, which reaches beyond those 1.5 eV. Within 1.5 eV of the Fermi level it is lowest (0.18) at −0.45 eV.", "The remaining notes are on the crystal's structure and ground state.", "The crystal's relaxation began in space group Cc with 14 atoms in the primitive cell, and ended within 0.03 Å of the higher symmetry of space group Fdd2."]}, "run_times": {"this_property": ["Our DFT code, r²SCAN single point with density of states (14 atoms, 6×6×6 k-mesh, 11×11×11 k-mesh for the density of states): 3.9 min on 16 vCPUs (AMD EPYC)."]}}